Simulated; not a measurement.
{"title": "A matched pair for the selective deposition of Ni: NiCp₂, with BuSH as the inhibitor, on Cu(111) and on SiO₂", "precursor": "NiCp₂ [bis(cyclopentadienyl)nickel]", "inhibitor": "BuSH [butanethiol]", "co-reactant": "H₂ [hydrogen]", "series": ["Selective deposition: NiCp₂ [bis(cyclopentadienyl)nickel], after BuSH [butanethiol], on two surfaces. The first is each member in turn, and the second is amorphous SiO₂ with 4.1 OH per nm²", "Selective deposition: each precursor, after BuSH [butanethiol], on two surfaces. The first is bare Cu(111), and the second is amorphous SiO₂ with 4.1 OH per nm²"], "method": "Plane-wave PAW DFT, on periodic slabs. Learned potentials quenched any glass and proposed the poses and paths, and r²SCAN+rVV10 refined the lowest, so it gives the structures, bond lengths and charges. The other functionals' energies are single points on those structures, with hybrids only where the slab has a gap. A lower pose or path may exist, and only a few sorts of first reaction were searched. On a layer those were up to three sorts at what is left of the surface, and one attack on the inhibitor.", "known_errors": "Such calculations failed our test of whether they predict a measured selectivity. A kinetic rule, which we fixed beforehand, turned their energies into a call of growth on one surface, on the other, or with no selectivity. It was right for 22 of 50 published cases (44%), where always saying “no selectivity” is right for 25. Of the 25 selective cases it got 6 and had 3 backwards, and it called 9 of the other 25 selective. Where all the functionals agreed it was right for 19 of 38. On 24 further cases it got 11, as does that same guess. This tests the slabs, the energies and that rule together, and says nothing of any one energy's accuracy. The simpler comparisons of rates that are given here weren't tested themselves, and neither they nor the methods' agreement should be read as a forecast of whether or where a film grows. Each surface is one small, ideal patch, which is taken to stay as it is. A rate is that of the most reactive site that was found, however scarce, so a face with few such sites can seem as reactive as one with many. Steps, grain boundaries, dirt, later reactions, the precursor's decomposition in the gas and the growth of nuclei are left out, so a ratio of first steps' rates isn't a film's selectivity. This method's transition states missed our check against measurements: r²SCAN+rVV10 put 18 of 19, mostly of small molecules on silicon and metals, lower against the gas than experiments do, and was off by 0.38 eV on average (76% of their mean size, or 3.7 decades in a rate at 250 °C), and rev-vdW-DF2 by 0.30 eV (59%). A second check judged r²SCAN+rVV10's mean errors by pass marks that we fixed beforehand. Its measurements are mostly of small molecules, and its desorptions mostly of weakly bound ones, near 200 K. The 55 free-energy barriers to desorption from metals were 22% off, mostly too high, which passes, but is no better than guessing one value for all (rev-vdW-DF2 was 30% off, mostly too low, and misses). Without Au and Ag r²SCAN+rVV10's error is 32%, which would miss. The 31 on bare oxides and graphite were 18% off, which passes (rev-vdW-DF2 was 29% off, and misses). The 20 prefactors of desorption were 1.5 decades off, mostly too high, which only just passes, but is no better than guessing one value for all. The 16 free-energy barriers to a first reaction on metals were 26% off, mostly too low, which misses (rev-vdW-DF2 was 26% off, mostly too low, and misses). The 14 free-energy barriers to a layer's decomposition on metals were 51% off, mostly too high, which misses, and is no better than guessing one value for all (rev-vdW-DF2 was 50% off, and misses). The worst was four times too high, in a perfect layer that left its fragments no free site, and 3 more layers gave no value. The 10 chances that a precursor reacts at a collision were 4.2 decades off, too high in 8, which misses, and is no better than guessing one value for all (rev-vdW-DF2 was 4.0 decades off, too high in 8, and misses). About half of those references are our estimates from the dose that saturates a face, whereas the calculation is for its best site. The 12 chances that H₂ or CH₄ reacts at a collision with a metal were 1.6 decades off, too high in 12, which passes (rev-vdW-DF2 was 1.0 decades off, too high in 10, and passes). The 43 full layers' densities were 27% off, which misses. On metals the outcome was right for 42 of 43 molecules that react on heating, and 18 of 27 that leave whole, which misses. Another 5 of its slowest cases hadn't ended. No rate was checked for a precursor of Mo, Ru or Hf, on a native oxide, or for any precursor on a layer. The SiO₂ slab isn't in its lowest form. The values here count from the slab as it was prepared, unless they say otherwise.", "definitions": "Energies are electronic ones, in eV, with no zero-point term. A binding energy, a top and a reaction energy count from the surface and the molecule apart, and are negative where they lie lower. A reaction's top is its highest saddle, or what stands in for one, and its products may lie higher still. Its barrier is that top above the whole molecule's bound state, as it's given. No barrier was searched between that state and the gas or a path's start, so the desorption barrier is taken as the binding's size. A reaction's values are those of the site where its path was followed, and its product may lie lower at another. A table of the fastest reaction's rates takes each method's own fastest at each temperature. But on a layer each reaction's way in from the gas was followed too, and gives the top where it's the harder step. A layer's loss counts from the intact layer, with any co-reactant apart. It's that of one of the better-held molecules, so a weaker one may go sooner, and the last ones later. A method that has no value for it is given r²SCAN+rVV10's in the fates. Those and the uptakes are a freshly dosed layer's, before any co-reactant. A star marks what is bound to the surface, and ·H a molecule or ligand that has taken up a hydrogen.", "rates": {"about": "Rates are by transition-state theory, from each named method's energies on r²SCAN+rVV10's structures, with a value for each temperature. The spread is the range of the methods' logarithms. rev-vdW-DF2 and optB88-vdW are close kin, so their agreement shows little. Gases are ideal, with their translation, rigid rotation, symmetry number and spin. Calculated vibrations are r²SCAN+rVV10's harmonic ones, of the whole molecule and of the surface's light atoms that it engages. A small imaginary one counts as real, and any under 50 cm⁻¹ is raised to that. Estimated vibrations come from a rule of ours, which turns a gas's rigid motions into soft vibrations and is fitted to calculated ones, so their prefactors are only typical ones. On 919 calculated states, most of them outside that fit, it misses the free energy's thermal part by 12% on average (about 13-fold in a rate at 280 °C), and by far more with bulky ligands, so it's shifted to match a like calculated state where there is one. For a bulky precursor that is bonded or reacting on an insulator's layer, that shift instead comes from fits of ours to how tightly its structure is held, made on about 4,000 calculated states. With each face left out in turn, they miss those states' thermal part by 5% on average (about threefold in a rate at 250 °C). They're less sure in the most crowded states, and at a top that is no saddle. On a conductor's layer the same fits are used, and are less sure, since they were made on insulators. They're corrected there by half of their mean miss on the clean face, for that precursor or else for others. Every site is taken to cover 0.2 nm², to match the calculated one, to ignore its neighbours and to trap each molecule that strikes it while it's empty. Desorption follows from that by detailed balance. “At once” marks a constant over kT/h, about 10¹³ s⁻¹, where this theory fails and no spread is given. A reaction's rate is how fast an unreacted site is converted for good, if that were its only reaction. A product can fall back until its by-product leaves, or until a further step uses it up, which is assumed to take a second. Only the time that a site spends unreacted is counted, so a rate can exceed that step's. A layer's group that leaves as a molecule counts as lost only once it's in the gas. An H atom that splits off an arriving molecule on a metal is assumed not to return. The rate includes the wait for a molecule, so it can't exceed the collisions, and methods that all reach that limit may still differ on the barrier. Tunnelling, other conformers and a weakly bound molecule's free gliding are left out, so the spread isn't the whole error. These are single steps on an ideal face, and not rates of growth.", "celsius": [150, 250, 350], "pressures_Pa": {"precursor": 10, "inhibitor": 100, "co-reactant": 100}}, "surfaces": {"Cu(111)": {"is": "bare Cu(111)", "work_function_eV": {"r²SCAN+rVV10": 4.93}}, "SiO₂": {"is": "amorphous SiO₂ with 4.1 OH per nm²", "note": "This is one patch of 1.5 nm² of one glass, whose sites differ from each other and from other patches'. It has strained small rings, and hollows about 5 Å deep.", "slab's_band_edges_from_the_vacuum_eV": {"r²SCAN+rVV10": {"highest_filled": -8.15, "lowest_empty": -1.93}, "HSE06-D3(BJ)": {"highest_filled": -9.09, "lowest_empty": -1.75}}}}, "precursor_on_the_clean_surfaces": {"SiO₂": {"cell": "1.45 nm², 101 atoms before the gas, 1×1 k-points and 540 eV", "whole_molecule": {"held_by": "no bond or hydrogen bond, going by distances", "shortest_distances_Å": {"its C to the face's H": 2.17}, "bader_charge_of_the_bound_molecule_e": 0.06, "binding_energy_eV": {"r²SCAN+rVV10": -0.85, "rev-vdW-DF2": -0.77, "optB88-vdW": -1.04, "HSE06-D3(BJ)": -0.94, "ωB97M-V": -0.88, "spread": "0.27 eV (32%)"}, "vibrations": "calculated", "desorption": {"log10_prefactor_per_second_at_250_C": 16.3, "log10_rate_constant_per_second": {"r²SCAN+rVV10": [7.5, 9.2, 10.3], "rev-vdW-DF2": [8.5, 10.0, 11.0], "optB88-vdW": [5.3, 7.4, 8.8], "HSE06-D3(BJ)": [6.5, 8.4, 9.7], "ωB97M-V": [7.2, 8.9, 10.1], "spread": [3.2, 2.6, 2.2]}}}, "fastest_reaction_by_r²SCAN+rVV10_at_250_C": {"equation": "O–H* + NiCp₂ → O–Ni(C₅H₅)* + CpH", "sort": "exchange of its C₅H₅ with the face's O–H", "lengths_at_its_top_Å": {"O–H, parting": 1.32, "H–C, forming": 1.31, "Ni–O, forming": 1.97}, "reaction_energy_with_the_by_product_in_the_gas_eV": {"r²SCAN+rVV10": 0.47, "rev-vdW-DF2": 0.4, "optB88-vdW": 0.2, "HSE06-D3(BJ)": 0.28, "spread": "0.27 eV (57%)"}, "the_same_with_the_product_settled_to_a_lower_form_which_the_rates_do_not_use_eV": {"r²SCAN+rVV10": 0.27, "rev-vdW-DF2": 0.2, "optB88-vdW": -0.03, "HSE06-D3(BJ)": 0.05, "spread": "0.30 eV (111%)"}, "desorption_barrier_of_the_by_product_eV": {"r²SCAN+rVV10": 0.8, "rev-vdW-DF2": 0.71, "optB88-vdW": 0.88, "HSE06-D3(BJ)": 0.71, "spread": "0.17 eV (21%)"}, "vibrations": "calculated", "log10_prefactor_per_second_at_250_C": 12.4}}}, "inhibitor_on_the_clean_surfaces": {"Cu(111)": {"cell": "0.88 nm², 64 atoms before the gas, 4×4 k-points and 510 eV", "whole_molecule": {"held_by": "1 bond between its S and the face's Cu", "shortest_distances_Å": {"its S to the face's Cu": 2.34}, "bader_charge_of_the_bound_molecule_e": 0.05, "binding_energy_eV": {"r²SCAN+rVV10": -1.14, "rev-vdW-DF2": -0.9, "optB88-vdW": -1.0, "spread": "0.24 eV (21%)"}, "vibrations": "calculated", "desorption": {"log10_prefactor_per_second_at_250_C": 17.3, "log10_rate_constant_per_second": {"r²SCAN+rVV10": [4.6, 7.0, 8.7], "rev-vdW-DF2": [7.4, 9.3, 10.6], "optB88-vdW": [6.3, 8.4, 9.9], "spread": [2.8, 2.3, 1.9]}}}, "fastest_reaction_by_r²SCAN+rVV10_at_250_C": {"equation": "BuSH → SBu* + H*, by S–H scission", "doubts": ["Some of these results are doubtful; see the notes after them."], "sort": "scission of its S–H bond", "lengths_at_its_top_Å": {"S–H, parting": 1.67}, "bader_charge_of_the_gas's_atoms_at_its_end_e": -0.68, "vibrations": "calculated", "log10_prefactor_per_second_at_250_C": 13.1, "notes_on_the_results": {"doubts": ["Its reaction energy is that of a lower form of the product, to which no way was calculated."]}}, "other_reactions": [{"equation": "BuSH → SH* + C₄H₉*", "doubts": ["Some of these results are doubtful; see the notes after them."], "notes_on_the_results": {"doubts": ["At 250 °C its product mostly falls back.", "Its reaction energy is that of a lower form of the product, to which no way was calculated."]}}]}, "SiO₂": {"cell": "1.45 nm², 101 atoms before the gas, 1×1 k-points and 540 eV", "whole_molecule": {"held_by": "2 hydrogen bonds between its S and the face's H", "shortest_distances_Å": {"its S to the face's H": 2.17}, "bader_charge_of_the_bound_molecule_e": 0.09, "binding_energy_eV": {"r²SCAN+rVV10": -0.94, "rev-vdW-DF2": -0.9, "optB88-vdW": -1.14, "HSE06-D3(BJ)": -1.03, "ωB97M-V": -0.94, "spread": "0.24 eV (26%)"}, "vibrations": "calculated", "desorption": {"log10_prefactor_per_second_at_250_C": 17.4, "log10_rate_constant_per_second": {"r²SCAN+rVV10": [7.6, 9.5, 10.8], "rev-vdW-DF2": [8.1, 9.9, 11.1], "optB88-vdW": [5.2, 7.5, 9.1], "HSE06-D3(BJ)": [6.5, 8.6, 10.0], "ωB97M-V": [7.6, 9.5, 10.8], "spread": [2.9, 2.4, 2.0]}}}, "fastest_reaction_by_r²SCAN+rVV10_at_250_C": {"equation": "OH* + BuSH → SBu* + H₂O", "sort": "condensation of its S–H with the face's O–H group", "lengths_at_its_top_Å": {"S–H, parting": 1.68, "Si–O, parting": 1.74, "H–O, forming": 1.16, "Si–S, forming": 2.47}, "desorption_barrier_of_the_by_product_eV": {"r²SCAN+rVV10": 0.2, "rev-vdW-DF2": 0.06, "optB88-vdW": 0.13, "HSE06-D3(BJ)": 0.06, "ωB97M-V": 0.17, "spread": "0.14 eV (70%)"}, "vibrations": "calculated", "log10_prefactor_per_second_at_250_C": 11.9}, "other_reactions": [{"equation": "BuSH → SBu* + H*, by S–H scission, opening one of the face's Si–O bonds", "notes_on_the_results": {"doubts": ["At 250 °C its product mostly falls back.", "A path with a saddle 0.12 eV lower was passed over, for its poorer product or its other stages."]}}]}}, "inhibitor_layers": {"Cu(111)": {"form": "a layer of C₄H₉S from BuSH, held by S–Cu bonds (BuSH → C₄H₉S* + ½ H₂)", "molecules_in_the_cell": 9, "molecules_per_nm2": 6.1, "height_Å": 7.9, "bonds_to_the_face": {"S–Cu": {"for_each_molecule": 3.0, "mean_Å": 2.31}}, "share_of_the_face_hidden_from_above": 0.97, "widest_opening_from_above_Å": 0.4, "widest_opening_with_one_missing_Å": 2.2, "energy_of_adding_the_first_eV": {"r²SCAN+rVV10": -1.59, "rev-vdW-DF2": -1.2, "optB88-vdW": -1.23, "spread": "0.39 eV (25%)"}, "loss_by_heat": {"equation": "C₄H₉S* → C₄H₉* + S*", "doubts": ["Some of these results are doubtful; see the notes after them."], "reaction_energy_eV": {"r²SCAN+rVV10": 1.39, "rev-vdW-DF2": 1.29, "optB88-vdW": 1.25, "spread": "0.14 eV (10%)"}, "vibrations": "calculated and estimated", "log10_rate_of_crossing_its_top_per_molecule_per_second": {"r²SCAN+rVV10": [-5.1, -1.6, 0.7], "rev-vdW-DF2": [-3.7, -0.5, 1.7], "optB88-vdW": [-3.4, -0.3, 1.9], "spread": [1.7, 1.3, 1.2]}, "notes_on_the_results": {"doubts": ["By r²SCAN+rVV10 at 250 °C its product mostly falls back, so its rate of crossing is an upper limit on its decomposing by this path.", "In C₄H₉S* → C₄H₉* + S* nothing was followed to the gas. Its products lie where the path ended, which may be far above their lowest places. So the molecule may decompose nearly as fast as it crosses that top."]}}, "loss_by_H₂": {"equation": "C₄H₉S* + H₂ → BuSH + H*", "reaction_energy_with_the_by_product_in_the_gas_eV": {"r²SCAN+rVV10": 1.69, "rev-vdW-DF2": 1.47, "optB88-vdW": 1.7, "spread": "0.23 eV (14%)"}, "the_same_with_the_product_settled_to_a_lower_form_which_the_rates_do_not_use_eV": {"r²SCAN+rVV10": 1.4, "rev-vdW-DF2": 1.22, "optB88-vdW": 1.45, "spread": "0.23 eV (16%)"}, "vibrations": "calculated", "notes_on_the_results": {"doubts": ["This is of H₂'s binding. No bound state of the whole molecule was found."]}}}, "SiO₂": {"form": "a layer of C₄H₉S from BuSH, held by S–Si bonds, in place of some of the face's OH (BuSH + OH* → C₄H₉S* + H₂O)", "molecules_in_the_cell": 5, "molecules_per_nm2": 3.4, "height_Å": 3.5, "bonds_to_the_face": {"S–Si": {"for_each_molecule": 1.0, "mean_Å": 2.11}}, "share_of_the_face_hidden_from_above": 0.94, "widest_opening_from_above_Å": 1.6, "widest_opening_with_one_missing_Å": 2.4, "face's_protons_left_in_the_cell": {"O–H": 1}, "energy_of_adding_the_first_eV": {"r²SCAN+rVV10": 0.24, "rev-vdW-DF2": 0.19, "optB88-vdW": 0.06, "HSE06-D3(BJ)": 0.06, "ωB97M-V": 0.2, "spread": "0.18 eV (75%)"}, "notes_on_the_results": {"doubts": ["By r²SCAN+rVV10 this form wouldn't be taken up in 100 s at 100 Pa and then stay for a second, between 100 and 300 °C, so the layer may not form.", "At 200 °C, with the inhibitor at 100 Pa and what it gives off at 0.1 Pa, this layer's free energy is about 1.7 eV a cell above that of the clean face, by r²SCAN+rVV10 and a lone molecule's thermal terms. So it would fill only with more of the inhibitor, or less of that gas."]}}}, "precursor_on_a_full_layer": {"Cu(111)": {"note": "These take the layer as given, though r²SCAN+rVV10 doesn't show it to stay at 350 °C.", "cell": "1.48 nm², with 234 atoms in the slab and its layer, 2×2 k-points and a cutoff of 510 eV", "whole_molecule": {"held_by": "no bond or hydrogen bond, going by distances", "shortest_distances_Å": {"its H to an inhibitor's H": 2.24}, "height_of_its_Ni_above_the_undisturbed_layer's_highest_heavy_atom_Å": 3.9, "bader_charge_of_the_bound_molecule_e": 0.0, "binding_energy_eV": {"r²SCAN+rVV10": -0.32, "rev-vdW-DF2": -0.31, "optB88-vdW": -0.48, "spread": "0.17 eV (53%)"}, "vibrations": "estimated", "desorption": {"log10_rate_constant_per_second": {"r²SCAN+rVV10": ["at once", "at once", "at once"], "rev-vdW-DF2": ["at once", "at once", "at once"], "optB88-vdW": [12.2, "at once", "at once"]}}}}, "SiO₂": "It wasn't calculated, since this layer isn't shown to stay at any of these temperatures, by any of the methods."}, "precursor_on_a_layer_with_one_molecule_missing": {"Cu(111)": {"note": "These take the layer as given, though r²SCAN+rVV10 doesn't show it to stay at 350 °C.", "cell": "1.48 nm², with 220 atoms in the slab and its layer, 2×2 k-points and a cutoff of 510 eV", "not_searched": ["The products of scission of one of its C–H bonds didn't keep their bonds as DFT relaxed them."], "whole_molecule": {"held_by": "no bond or hydrogen bond, going by distances", "shortest_distances_Å": {"its C to the face's Cu": 2.9}, "height_of_its_Ni_above_the_undisturbed_layer's_highest_heavy_atom_Å": -2.4, "bader_charge_of_the_bound_molecule_e": 0.0, "binding_energy_eV": {"r²SCAN+rVV10": -0.5, "rev-vdW-DF2": -0.18, "optB88-vdW": -0.5, "spread": "0.32 eV (64%)"}, "vibrations": "estimated", "desorption": {"log10_prefactor_per_second_at_250_C": 16.7, "log10_rate_constant_per_second": {"r²SCAN+rVV10": [12.0, 12.9, "at once"], "rev-vdW-DF2": ["at once", "at once", "at once"], "optB88-vdW": [12.1, 13.0, "at once"]}}}, "other_reactions": [{"equation": "NiCp₂ → Ni(C₅H₅)* + C₅H₅*", "r²SCAN+rVV10": {"reaction_energy_eV": 1.8}, "notes_on_the_results": {"doubts": ["At 250 °C its product mostly falls back."]}}]}, "SiO₂": "It wasn't calculated, since this layer isn't shown to stay at any of these temperatures, by any of the methods."}, "run_times": {"about": "Measured hours of all the calculations that this pair draws on, most of which other records share. A card is a GPU.", "programs": ["dft", "dft", "PET-MAD-S 1.6.0", "simple-dftd3 1.7"], "r²SCAN+rVV10": {"core_hours": 1984.85}, "rev-vdW-DF2": {"core_hours": 185.83}, "optB88-vdW": {"core_hours": 185.66}, "HSE06-D3(BJ)": {"core_hours": 18.01, "card_hours": 0.09}, "ωB97M-V": {"core_hours": 15.22, "card_hours": 0.16}, "searches, and other runs": {"core_hours": 754.99, "card_hours": 0.22}}}